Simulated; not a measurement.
{"formula": "LiBaVCl6", "space_group": "P312", "property": "band gap", "method": {"name": "HSE06, without phonons or spin–orbit coupling", "program": "dft", "known_error": "In our tests on 44 magnetic insulators of 3d metals, HSE06 missed the measured gap, mostly an edge of absorption, by 0.7 eV on average, and was usually too wide."}, "notes": ["The least direct gap is taken within one spin.", "Excitations within a partly filled d shell can absorb light far below this gap.", "The remaining notes are on the crystal's structure and ground state.", "r²SCAN+U+rVV10 can choose the wrong magnetic order, or give one to a crystal that really has none."], "caution": "The crystal's structure or ground state is in some doubt; see the notes after the results.", "values": {"band_gap_eV": 2.88, "gap_type": "indirect", "valence_top_at": "M", "conduction_bottom_at": "Γ", "least_direct_gap_eV": 2.97, "least_direct_gap_at": "M", "sizes_of_the_largest_moments_within_atomic_spheres_μB": {"V": 1.76}}, "structure": {"cell": {"a": 6.465, "c": 6.533}, "sites": [["Li", "1a", 0, 0, 0], ["Ba", "1d", "1/3", "2/3", 0.5], ["V", "1e", "2/3", "1/3", 0], ["Cl", "6l", 0.3499, 0.0448, 0.7898]], "relaxed_in": "r²SCAN+U+rVV10 (U = 1 eV on V)", "starting_structure": "a calculated one from the Alexandria database"}, "ground_state": {"method": "r²SCAN+U+rVV10", "program": "dft", "energy_above_hull_meV_per_atom": 53, "band_gap_eV": 1.43, "magnetic_order": "ferromagnetic", "kind_of_order_is_decided_in_this_method": false}, "notes_on_the_results": {"notes": ["Both edges belong to the majority spin.", "The remaining notes are on the crystal's structure and ground state.", "The magnetic order is undecided, since the lowest states are too close to rank with confidence.", "The gap depends on the order: in r²SCAN+U+rVV10 and on the same k-points, another state, with opposed spins and no net moment, has a gap that is 0.11 eV wider."]}, "run_times": {"this_property": ["HSE06 single point (9 atoms, 4×4×4 k-mesh, spin-polarised): 26 s on 16 vCPUs (Intel Xeon)."]}}